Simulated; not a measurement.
{"formula": "ScAlO3", "space_group": "Pnma", "property": "relaxed structure and ground state", "method": {"name": "MS2", "program": "VASP 6.6.1", "in_general": "The crystal is relaxed with density functional theory in VASP, a plane-wave PAW code, using MS2, a meta-GGA functional, with spin. DFT starts from a learned potential's guess (PET-MAD or PET-OMat) where that lies near the starting structure, and from the starting structure too where the guess goes far. A few collinear magnetic orders are tried wherever a moment survives, and the relaxation keeps the starting symmetry unless such an order lowers it. All this is at 0 K, for perfectly ordered crystals, without zero-point energy, spin–orbit coupling, a Hubbard U or long-range dispersion forces. VASP gives the energies, forces and stresses, and our own optimiser moves the atoms and the cell, with the stress corrected for the finite cutoff. In our tests, runs on one structure settled in states up to 0.17 eV per atom apart, and volumes were up to 8% too small."}, "structure": {"cell": {"a": 5.221, "b": 7.201, "c": 4.927}, "sites": [["Sc", "4c", 0.0699, 0.25, 0.4783], ["Al", "4a", 0, 0, 0], ["O", "4c", 0.456, 0.25, 0.62], ["O", "8d", 0.1949, 0.5613, 0.6916]], "relaxed_in": "MS2", "starting_structure": "a measured one from the Crystallography Open Database", "before_relaxation": {"space_group": "Pnma", "cell": {"a": 5.231, "b": 7.2, "c": 4.936}, "sites": [["Sc", "4c", 0.0701, 0.25, 0.4794], ["Al", "4a", 0, 0, 0], ["O", "4c", 0.455, 0.25, 0.6201], ["O", "8d", 0.1941, 0.5611, 0.6909]]}}, "values": {"volume_Å3_per_atom": 9.26, "density_g_per_cm3": 4.3, "formation_energy_eV_per_atom": -3.413, "band_gap_eV": 5.14, "least_direct_gap_eV": 5.33, "magnetic_order": "none"}, "measured": ["Measured at 293 K: a = 5.231 Å, b = 7.200 Å and c = 4.936 Å (Yamanaka et al., Journal of Mineralogical and Petrological Sciences 95, 182, 2000; COD 1544886). The relaxed volume is 0.4% smaller. In the measured cell, the relaxed fractional coordinates put every atom within 0.01 Å of its measured place."], "notes_on_the_results": {"notes": ["Relaxed ScAlO₃: space group Pnma, 20 atoms in the primitive cell, 9.26 Å³ per atom, 4.30 g/cm³", "Neighbours: Sc has 8 O at 2.07 to 2.56 Å [1 more O at 3.01 Å]. Al has 6 O (2 at 1.88, 2 at 1.90 and 2 at 1.91 Å) [AlO₆ octahedron]. O1 has 2 Al at 1.91 Å and 2 Sc at 2.07 and 2.13 Å. O2 has 2 Al at 1.88 and 1.90 Å (143° apart) and 3 Sc (1 at 2.11, 1 at 2.31 and 1 at 2.56 Å). The shortest Sc–Al distance is 2.88 Å, Sc–Sc 3.45 Å and Al–Al 3.59 Å.", "Formation energy: −3.413 eV per atom, from hcp Sc (space group P6_3/mmc, ferromagnetic in MS2, unlike the real metal), fcc Al (space group Fm-3m) and O₂ molecules.", "Magnetism: no moments survive from a start with parallel spins.", "Band gap (MS2): 5.14 eV, indirect, from Γ to a point near k = (0, 0, 0.43). The least direct gap is 5.33 eV, at Γ. Here k is in the reciprocal axes of the conventional cell."]}, "run_times": {"this_calculation": ["VASP, MS2 single point, 2 runs (20 atoms): 5.2 min (24 k-points, spin-polarised, light settings) and 9.5 min (96 k-points) on 4 vCPUs (AMD EPYC).", "The learned potential PET-OMat, finite-difference Hessian to precondition DFT's relaxation (20 atoms): 12 s on 4 vCPUs (Intel Xeon).", "VASP, MS2 relaxation (20 atoms, 24 k-points, 3 steps): 9.9 min on 4 vCPUs (AMD EPYC).", "VASP, MS2 single point with band energies (20 atoms, 72 k-points, bands at 116 k-points): 7.2 min on 16 vCPUs (AMD EPYC).", "Together these used 3.6 vCPU-hours."]}}